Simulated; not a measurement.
{"material": "amorphous Ti₆₆Ta₁₉Hf₁₅ oxide", "family": "optical oxide films and glasses", "design": {"base": "Ti", "second": "Ta", "second_percent": 19, "third": "Hf", "third_percent": 15, "fourth": null, "fourth_percent": 0}, "nominal_atomic_percent": {"Hf": 4.85, "O": 67.69, "Ta": 6.14, "Ti": 21.32}, "method": "One cell of this glass, which learned potentials quenched from the melt and DFT then relaxed. One cell's values scatter about the glass's. Springs kept the hot anions from pairing. So fast a quench leaves more disorder than a real glass has, and the composition may really crystallise or unmix. VASP then calculated the cells in r²SCAN+rVV10 at one k-point, without spin. A cell counts as relaxed if no force is over 0.15 eV/Å. A learned potential proposes how the ions follow a strain or a field, and directions in which it slides are pinned. That can leave one cell's modulus a fifth too high. The moduli are Voigt's averages, an upper bound. Neighbours are counted within 1.32 times the cation's usual distance to its three nearest anions, and their means are over the cations. The mean bond length averages each kind of bond's median. The formation energy is from the elements' crystals and molecules, whose runs had their own cutoff and k-meshes, with no correction. The electrons' responses are plain r²SCAN's. The spectrum is of independent electrons on a finer mesh, with the empty bands raised by HSE06's shift. Tauc's line is fitted where α is 30,000 to 200,000 per cm, and no gap is given where it ends well below the cells' lowest transitions. The index is at 633 nm, from ε∞ in a finite field, with that spectrum's dispersion.", "check_against_measurements": {"summary": "Against measurements on dense films and bulk glasses of oxides and oxynitrides, this method's mean error, and its root-mean-square error in a change, were: density 1% low and 5% (45 cases); Young's modulus 18% low and 21% (29 cases); index 1% high and 3% (34 cases); dielectric constant κ 3% low and 37% (76 cases); Tauc gap 13% low and 23% (31 cases, and 1 with no value). Over amorphous materials of all sorts, they were 1% high and 2% for 50 bond lengths, and 1% high and 13% for 53 coordination numbers. No formation energy or thermal conductivity was compared.", "properties": {"density": {"bar": "met", "least_change_taken_as_resolved": "12%"}, "Young's modulus": {"bar": "missed, with an error in a change of 21% (23% among films), against a bar of 11% and 64% for predicting no change", "least_change_taken_as_resolved": "26%"}, "refractive index": {"bar": "missed, with an error in a change of 4.1% among films, against a bar of 3.5% and 19% for predicting no change", "least_change_taken_as_resolved": "7%"}, "dielectric constant κ": {"bar": "missed, with an error in a change of 37% (45% among films), against a bar of 15% and 90% for predicting no change", "least_change_taken_as_resolved": "57%"}, "Tauc gap": {"bar": "missed, with an error in a change of 23%, against a bar of 9% and 39% for predicting no change", "least_change_taken_as_resolved": "26%"}, "mean bond length": {"bar": "missed, with an error in a change of 2.7% among films, against a bar of 2% and 22% for predicting no change", "least_change_taken_as_resolved": "4%"}, "mean coordination number": {"bar": "missed, with an error in a change of 13% (15% among films), against a bar of 10% and 69% for predicting no change", "least_change_taken_as_resolved": "17%"}}}, "atoms_in_the_cell": {"Hf": 5, "O": 69, "Ta": 6, "Ti": 22}, "density_g_per_cm3": 5.647, "youngs_modulus_gpa": 109.043, "mean_coordination": 5.788, "mean_bond_length_angstrom": 1.974, "formation_energy_ev_per_atom": -3.314, "static_dielectric_constant": 26.427, "refractive_index": 2.31, "tauc_gap_ev": 4.162, "bulk_modulus_gpa": 110.868, "shear_modulus_gpa": 40.807, "electronic_dielectric_constant": 5.059, "hse06_gap_between_levels_at_gamma_ev": 4.144, "failures": [], "structure_from_the_learned_potential": {"cubic_cell_side_angstrom": 10.679, "positions_angstrom": {"Hf": [[3.634, 3.363, 1.367], [5.903, 5.803, 7.925], [2.44, 0.846, 2.903], [2.416, 3.414, 5.098], [8.32, 0.352, 10.35]], "O": [[2.144, 4.898, 1.523], [10.305, 5.645, 2.064], [8.362, 2.155, 0.948], [10.486, 3.438, 0.133], [3.732, 2.387, 6.171], [0.659, 3.545, 3.582], [3.446, 5.211, 4.947], [2.892, 10.159, 7.235], [1.655, 2.288, 1.426], [4.134, 9.377, 9.719], [1.688, 6.925, 3.388], [4.867, 3.957, 8.196], [1.508, 8.091, 9.25], [7.343, 2.807, 7.007], [2.071, 0.217, 9.786], [7.953, 4.554, 1.061], [4.262, 5.005, 10.64], [4.449, 7.288, 3.444], [4.287, 0.009, 3.367], [9.482, 3.779, 8.34], [10.407, 0.618, 0.142], [6.151, 6.347, 1.811], [9.643, 6.25, 10.097], [9.713, 7.93, 7.904], [9.493, 1.482, 5.946], [1.649, 1.419, 4.934], [2.46, 4.514, 7.107], [10.379, 8.948, 3.357], [0.224, 9.638, 6.091], [3.279, 2.703, 3.347], [5.914, 8.782, 8.052], [6.134, 1.86, 5.193], [7.392, 6.79, 6.975], [6.693, 9.371, 4.005], [0.053, 8.429, 0.768], [9.14, 0.255, 8.344], [4.95, 6.911, 6.1], [1.434, 5.254, 9.226], [5.28, 1.062, 7.997], [5.217, 9.854, 5.925], [1.922, 7.436, 6.152], [3.901, 6.316, 8.279], [7.135, 4.747, 9.359], [8.604, 2.704, 3.724], [5.692, 9.011, 1.34], [8.007, 2.139, 9.342], [3.071, 7.659, 0.942], [1.819, 10.083, 1.542], [8.581, 10.286, 1.58], [0.498, 3.424, 5.972], [4.278, 4.969, 2.648], [6.781, 6.952, 4.387], [5.908, 4.574, 5.922], [9.919, 7.149, 5.096], [2.141, 9.62, 4.377], [3.898, 1.232, 1.226], [2.814, 3.021, 9.999], [7.954, 9.273, 6.204], [8.224, 7.704, 1.976], [10.612, 5.764, 7.335], [6.024, 6.858, 9.865], [6.471, 1.193, 2.637], [6.271, 0.3, 10.534], [8.673, 4.694, 5.62], [5.741, 3.348, 1.104], [6.573, 4.207, 3.591], [0.117, 0.887, 3.085], [7.868, 9.049, 9.944], [0.749, 2.259, 8.419]], "Ta": [[5.315, 5.615, 4.229], [6.2, 5.189, 0.37], [2.424, 9.087, 10.528], [10.373, 10.092, 1.852], [1.202, 1.786, 10.201], [0.832, 8.046, 4.571]], "Ti": [[0.647, 4.009, 7.666], [7.325, 2.863, 2.184], [5.724, 0.248, 4.403], [0.572, 4.106, 1.811], [9.396, 9.531, 7.191], [4.622, 10.098, 7.821], [0.236, 6.773, 8.918], [5.409, 0.257, 1.437], [7.412, 3.471, 5.148], [5.301, 2.574, 6.976], [1.801, 10.525, 5.892], [3.197, 6.285, 6.525], [3.167, 6.527, 2.356], [6.442, 8.345, 5.8], [10.281, 2.167, 4.429], [8.698, 3.648, 10.193], [8.892, 2.144, 7.647], [9.085, 6.268, 6.392], [9.636, 6.993, 1.113], [6.145, 8.719, 9.985], [3.231, 4.631, 9.106], [6.598, 7.975, 2.652]]}}, "structure_relaxed_by_dft": {"cubic_cell_side_angstrom": 10.674, "positions_angstrom": {"Hf": [[3.631, 3.357, 1.375], [5.908, 5.805, 7.941], [2.43, 0.835, 2.897], [2.423, 3.412, 5.1], [8.32, 0.366, 10.334]], "O": [[2.136, 4.891, 1.513], [10.292, 5.629, 2.096], [8.361, 2.174, 0.937], [10.494, 3.457, 0.129], [3.759, 2.393, 6.151], [0.671, 3.535, 3.588], [3.454, 5.204, 4.946], [2.88, 10.193, 7.231], [1.643, 2.28, 1.423], [4.153, 9.397, 9.708], [1.682, 6.913, 3.38], [4.872, 3.96, 8.19], [1.539, 8.087, 9.221], [7.356, 2.81, 7.018], [2.055, 0.217, 9.756], [7.946, 4.56, 1.083], [4.258, 5.0, 10.642], [4.448, 7.291, 3.444], [4.259, 0.012, 3.39], [9.463, 3.84, 8.32], [10.398, 0.62, 0.135], [6.134, 6.349, 1.834], [9.631, 6.207, 10.118], [9.706, 7.939, 7.965], [9.486, 1.498, 5.933], [1.645, 1.425, 4.929], [2.466, 4.507, 7.115], [10.371, 8.929, 3.338], [0.211, 9.612, 6.088], [3.264, 2.698, 3.34], [5.878, 8.724, 8.019], [6.165, 1.843, 5.2], [7.397, 6.766, 6.974], [6.67, 9.369, 4.003], [0.036, 8.411, 0.734], [9.142, 0.262, 8.325], [4.956, 6.888, 6.097], [1.433, 5.259, 9.23], [5.294, 1.046, 7.995], [5.201, 9.841, 5.922], [1.929, 7.43, 6.135], [3.907, 6.314, 8.284], [7.124, 4.734, 9.37], [8.598, 2.696, 3.707], [5.705, 9.011, 1.318], [8.05, 2.159, 9.333], [3.078, 7.668, 0.934], [1.811, 10.074, 1.529], [8.563, 10.278, 1.559], [0.512, 3.43, 5.981], [4.27, 4.964, 2.649], [6.789, 6.95, 4.387], [5.924, 4.557, 5.91], [9.909, 7.136, 5.111], [2.124, 9.614, 4.382], [3.886, 1.225, 1.233], [2.804, 3.019, 9.989], [7.945, 9.251, 6.215], [8.218, 7.7, 1.972], [10.625, 5.794, 7.34], [6.029, 6.842, 9.866], [6.451, 1.189, 2.629], [6.269, 0.344, 10.517], [8.698, 4.656, 5.615], [5.733, 3.346, 1.116], [6.57, 4.19, 3.588], [0.116, 0.877, 3.079], [7.847, 9.064, 9.904], [0.666, 2.262, 8.414]], "Ta": [[5.33, 5.605, 4.22], [6.197, 5.183, 0.39], [2.433, 9.096, 10.508], [10.363, 10.083, 1.834], [1.197, 1.797, 10.188], [0.822, 8.038, 4.571]], "Ti": [[0.651, 4.039, 7.672], [7.324, 2.852, 2.192], [5.712, 0.245, 4.393], [0.57, 4.1, 1.816], [9.387, 9.513, 7.206], [4.611, 10.091, 7.79], [0.226, 6.792, 8.944], [5.41, 0.259, 1.405], [7.407, 3.442, 5.151], [5.316, 2.57, 6.989], [1.775, 10.531, 5.888], [3.204, 6.277, 6.517], [3.169, 6.533, 2.352], [6.431, 8.327, 5.821], [10.284, 2.166, 4.421], [8.709, 3.683, 10.185], [8.928, 2.165, 7.647], [9.078, 6.223, 6.384], [9.632, 6.973, 1.132], [6.134, 8.7, 9.954], [3.23, 4.65, 9.114], [6.594, 7.979, 2.652]]}}, "run_times": ["melt and quench on the learned potential PET-MAD-S 1.6 (with VASP's single points, to correct its pressure), 6 runs (96 to 102 atoms): 2,948 to 4,370 s each on 4 vCPUs (Intel Xeon).", "r²SCAN+rVV10 relaxation in VASP, 6 runs (96 to 102 atoms): 369 to 581 s each on 16 vCPUs (AMD EPYC, Intel Xeon).", "r²SCAN response to a field in VASP, 4 runs (99 to 102 atoms): 1,182 to 3,050 s each on 16 vCPUs (AMD EPYC, Intel Xeon).", "r²SCAN+rVV10 force constants in VASP, 4 runs (99 to 102 atoms): 772 to 1,399 s each on 16 vCPUs (AMD EPYC, Intel Xeon).", "r²SCAN+rVV10 elastic constants in VASP, 6 runs (96 to 102 atoms): 1,273 to 2,746 s each on 16 vCPUs (AMD EPYC, Intel Xeon).", "HSE06 levels in VASP, 4 runs (99 to 102 atoms): 199 to 288 s each on 16 vCPUs (Intel Xeon).", "r²SCAN optical spectrum in VASP, 4 runs (99 to 102 atoms): 931 to 1,173 s each on 16 vCPUs (AMD EPYC)."]}